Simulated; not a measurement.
{"formula": "BiTiS2", "space_group": "P2/c", "property": "Bader charges", "method": {"name": "r²SCAN, with Bader's analysis of the density", "program": "our DFT code", "known_error": "In our tests on over 100 crystals, our DFT code's and VASP's mean charges of an element differed by 0.01 e in the median, and by about 0.3 e at most, in perchlorates, where our DFT code's match a calculation with all the electrons."}, "notes": ["A Bader charge is not an oxidation state: in a salt it's usually smaller, and in an alloy it also counts how the atoms share the space.", "Our own script averages the atoms' charges, and gives any maximum of the density on a bond between two like atoms of a non-metal or metalloid to those atoms.", "Electrons between the atoms, as in an electride, count as an atom's unless the density has a maximum there.", "The values leave out spin–orbit coupling."], "structure": {"cell": {"a": 8.785, "b": 3.442, "c": 5.996, "beta": 103.54}, "sites": [["Bi", "2e", 0, 0.1925, 0.25], ["Ti", "2f", 0.5, 0.7485, 0.25], ["S", "4g", 0.3338, 0.2463, 0.3601]], "relaxed_in": "r²SCAN", "starting_structure": "a calculated one from the Alexandria database"}, "values": {"mean_charges_e": {"Bi": 0.42, "Ti": 1.76, "S": -1.09}, "mean_basin_volumes_Å3": {"Bi": 30.6, "Ti": 9.2, "S": 24.2}}, "ground_state": {"method": "r²SCAN", "program": "our DFT code", "energy_above_hull_meV_per_atom": 33, "magnetic_order": "none"}, "run_times": {"this_property": ["Our DFT code, r²SCAN single point with Bader charges (8 atoms, 576 k-points): 9 s on 16 vCPUs (AMD EPYC)."]}}